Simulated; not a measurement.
{"step": "COOH* → CO2* + H*", "face": "θ-CuAl₂(101)", "about": "Part of a network of reactions for the thermal atomic layer deposition of CuAl2 on itself. The slab was cut from the crystal at rev-vdW-DF2's lattice (a = 6.044, c = 4.870 Å), and is 6.3 Å thick, with its lowest 42% of atoms held and Al and Cu outermost. In rev-vdW-DF2 its surface energy is 20% above that of the lowest face that was tried, (001), at chemical potentials midway between those of the film's equilibria with its two neighbouring solids. In rev-vdW-DF2's tests of this slab with Cl, CO and an adatom, a finer k-mesh than the energies' moved an energy of adsorption by up to 0.03 eV (2.5%), a wider cell (where the site was the same) by 0.01 eV (1.1%), and more held layers by 0.11 eV (10.4%), where the percentages are of those energies' mean size. By rev-vdW-DF2's static energies this ending would take up more Al even at the film's Al-poor limit, so a lone fragment here binds to a face that would probably be partly covered. The film is taken to be this form of the crystal, though it may grow in another, or be amorphous.", "method": "Plane-wave PAW DFT in our DFT code. rev-vdW-DF2 made the structures and vibrations, from starts that learned potentials proposed, and r²SCAN+rVV10, optB88-vdW and RPBE are single points on those structures. optB88-vdW is close kin to rev-vdW-DF2, so their agreement shows little, and RPBE has no dispersion, so it binds large fragments too weakly. A star marks what is adsorbed. Each fragment is alone in its cell on a clean face, where a film that grows is crowded and rough. Energies are electronic, with no zero-point energy unless they say so. The slab is Al48Cu24, with its lowest 30 atoms held, in a cell of 1.41 nm² by 22.5 Å, with a dipole correction. Its k-mesh is 2×2 shifted for structures and 3×3 shifted for energies, which are extrapolated from a Gaussian smearing of 0.2 eV. Each energy had a search for lower electronic states. rev-vdW-DF2's also tested for a magnet, and the other methods have spin only where it found one. Wavenumbers are with the slab held still, so by the reduced mass the stretch of a bond to one of its atoms is too low, by up to about half where that atom is much the lighter. Reactants and products are each at their lowest found, and apart, from runs that aren't among those timed here. Atoms count as bonded within 1.22 times the sum of their covalent radii plus 0.1 Å, and hollows of different stacking aren't told apart.", "search": "The learned potential PET-MAD began 18 scans and 40 guesses with the bonds half made, and refined the lowest, which it also tried at 24 other places. Another learned potential climbed from 32 copies of the lowest tops. DFT tried 4 of the lowest paths, and a lower one may exist. Moves between sites and conformers are taken to be faster than the step. One calculator jumped between all these structures, which is the likely cause of any warning on its trajectory's energy.", "known_errors": ["Against 15 barriers of small molecules on Ru, Rh, Ir and NiAl, derived from measurements (three are those of functionals that match molecular beams, one of them RPBE), the mean absolute error was 0.41 eV (46% of the mean size) in rev-vdW-DF2, 0.50 (55%) in r²SCAN+rVV10, 0.35 (39%) in optB88-vdW and 0.16 (18%) in RPBE. On average rev-vdW-DF2 put the 7 from the gas 0.56 eV (77%) too low, the 5 splittings on the surface 0.29 eV (31%) too low and the 3 recombinations 0.28 eV (22%) too high. In rev-vdW-DF2, 29 differences between them of over 0.2 eV (0.87 on average) were 58% off, and 86% had the right sign. So rev-vdW-DF2 missed our pass mark (0.2 eV and 25%, with differences under 50% off and 85% right in sign). RPBE met it. Trends between faces are barely tested. No measured case had a halogen, a precursor or a large ligand, or was on Mo or a silicide.", "A random 162 steps were searched again on PET-MAD alone, about three times as hard and from another seed. In rev-vdW-DF2 its top was over 0.1 eV lower (about 14% of a typical barrier) in 24, and that much higher in 11. Only 10 of the lower ones were converged saddles that lead to the products, and those were at most 0.5 eV lower.", "As a test of the program alone, VASP made r²SCAN+rVV10 single points on the same structures for 1099 steps of smaller fragments without spin. Its barriers differed from our DFT code's by a mean 0.004 eV (0.6% of their mean size), and by at most 0.03."], "outcome": "The top is a saddle that was converged on DFT's forces, with a negative curvature along its mode. DFT relaxations from its two sides gave the structures before and after it. Those could stop at 0.05 eV/Å, so either may be a shelf and no true minimum.", "top_above_the_reactants_eV": {"rev-vdW-DF2": 0.88, "r²SCAN+rVV10": 1.04, "optB88-vdW": 0.87, "RPBE": 0.96, "range": "0.17 eV, 18% of their mean size (0.17 eV without RPBE)"}, "reaction_energy_eV": {"rev-vdW-DF2": -0.31, "r²SCAN+rVV10": -0.29, "optB88-vdW": -0.4, "RPBE": -0.08, "range": "0.32 eV, 119% of their mean size (0.11 eV without RPBE)", "signs": "agree"}, "rates": {"about": "By transition-state theory, at kT/h over the highest in free energy of the top and the two sides, with no tunnelling, diffusion or count of equivalent paths. Where two fragments meet, a constant is per site, and is to be multiplied by both coverages. The adsorbate's atoms vibrate harmonically on a rigid slab, with imaginary modes and those under 50 cm⁻¹ raised to that, which understates the entropy of what is loosely bound.", "°C": [200, 300, 400], "forward": {"rev-vdW-DF2_zero_point_change_to_the_top_eV": -0.21, "rev-vdW-DF2_prefactor_over_the_top_at_300_°C_per_s": "5.9e+12", "log10_rate_constant_per_s": {"rev-vdW-DF2": [5.5, 6.8, 7.8], "r²SCAN+rVV10": [3.9, 5.5, 6.6], "optB88-vdW": [5.6, 6.9, 7.9], "RPBE": [4.7, 6.1, 7.2], "range": [1.7, 1.4, 1.3], "range_without_RPBE": [1.7, 1.4, 1.3]}}, "backward": {"rev-vdW-DF2_zero_point_change_to_the_top_eV": -0.05, "rev-vdW-DF2_prefactor_over_the_top_at_300_°C_per_s": "2.1e+13", "log10_rate_constant_per_s": {"rev-vdW-DF2": [1.0, 3.2, 4.8], "r²SCAN+rVV10": [-0.4, 2.1, 3.8], "optB88-vdW": [0.3, 2.6, 4.2], "RPBE": [2.6, 4.6, 5.9], "range": [3.0, 2.5, 2.1], "range_without_RPBE": [1.4, 1.1, 1.0]}}}, "in_rev-vdW-DF2": {"apart": {"COOH*": "O to 1 Al; C to 1 Cu", "H*": "H to 1 Al and 1 Cu", "CO2*": "O to 1 Al (×2); C to 1 Al"}, "along_the_path": {"before": {"eV_against_the_top_on_the_structures_mesh": -0.89, "parting_O3–H4_Å": 0.98, "bonded": "O to 1 Al; C to 1 Cu"}, "top": {"eV_against_the_top_on_the_structures_mesh": 0.0, "parting_O3–H4_Å": 1.45, "bonded": "O to 1 Al; C to 1 Cu; H to 1 Al"}, "after": {"eV_against_the_top_on_the_structures_mesh": -0.91, "parting_O3–H4_Å": 4.03, "bonded": "O to 1 Al; C to 1 Cu; H to 1 Al and 1 Cu"}}, "at_the_top": {"bonds_to_the_slab_Å": {"O1–Al(s)": [1.82], "C2–Cu(s)": [1.97], "H4–Al(s)": [1.83]}, "own_bonds_Å": {"O1–C2": 1.33, "C2–O3": 1.25}, "bader_charge_e": -1.33, "bader_charges_e": {"O1": -1.31, "C2": 1.22, "O3": -1.05, "H4": -0.19}, "work_function_eV": {"clean": 4.6, "with_it": 5.03}, "d_band_centre_of_the_bonded_atoms_when_clean_eV": -3.3, "largest_move_of_a_slab_atom_Å": 0.27, "wavenumbers_cm-1": "1237i 60 153 194 354 419 425 718 765 1026 1161 1508", "structure_Å": "O1 0.00 0.00 1.62; C2 0.69 -1.11 1.40; O3 1.29 -1.69 2.33; H4 1.94 -2.78 1.64; Al(s) -0.68 0.57 0.03; Cu(s) 0.63 -1.81 -0.44; Al(s) 2.29 -3.67 0.08"}}, "run_times": ["a search for a fragment's poses with the learned potential PET-MAD (76 atoms): 415 s on 16 vCPUs (Intel Xeon).", "a search for a step's saddles with the learned potential PET-MAD (76 atoms): 613 s on 16 vCPUs (Intel Xeon).", "rev-vdW-DF2 search for a saddle and its ends in our DFT code, with the learned potential PET-MAD choosing the steps, 2 runs (76 atoms): 326 to 670 s each on 16 vCPUs (AMD EPYC).", "rev-vdW-DF2 relaxation of a slab in our DFT code (72 atoms): 53 s on 16 vCPUs (Intel Xeon).", "rev-vdW-DF2 single point on a slab in our DFT code, with a search for lower electronic states, 3 runs (72 to 76 atoms): 18 to 680 s each on 16 vCPUs (AMD EPYC, Intel Xeon).", "r²SCAN+rVV10 single point on a slab in our DFT code, with a search for lower electronic states, 2 runs (72 to 76 atoms): 152 to 375 s each on 16 vCPUs (Intel Xeon).", "optB88-vdW single point on a slab in our DFT code, with a search for lower electronic states, 2 runs (72 to 76 atoms): 28 to 46 s each on 16 vCPUs (AMD EPYC).", "RPBE single point on a slab in our DFT code, with a search for lower electronic states, 2 runs (72 to 76 atoms): 21 to 43 s each on 16 vCPUs (AMD EPYC, Intel Xeon).", "searches for saddles and their ends with a learned potential, and not DFT (76 atoms): 23 s on one shared H100.", "rev-vdW-DF2 force constants of an adsorbate by finite differences in our DFT code (76 atoms): 283 s on 16 vCPUs (AMD EPYC)."]}